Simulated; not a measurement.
{"material": "amorphous Hf₄₉Al₂₄Si₁₅Sc₁₂ oxynitride with 28% N", "family": "amorphous high-κ oxides", "design": {"base": "Hf", "second": "Si", "second_percent": 15, "third": "Al", "third_percent": 24, "fourth": "Sc", "fourth_percent": 12, "nitrogen": 28}, "nominal_atomic_percent": {"Al": 9.24, "Hf": 18.87, "N": 17.22, "O": 44.27, "Sc": 4.62, "Si": 5.78}, "method": "The learned potential PET-MAD-S 1.6 cooled 6 melts of about 101 atoms (starting temperature 4100 to 4500 K) at 91 to 98 K/ps, with its pressure corrected to DFT's, to 45% of their starting temperature, and then to 300 K in a few ps. r²SCAN+rVV10 then relaxed each glass's atoms and volume at 0 K. Springs kept the hot anions from pairing. So fast a quench leaves more disorder than a real glass has, and the composition may really crystallise or unmix. VASP then calculated the cells in r²SCAN+rVV10 at one k-point, without spin. A cell counts as relaxed if no force is over 0.15 eV/Å. A learned potential proposes how the ions follow a strain or a field, and directions in which it slides are pinned. That can leave one cell's modulus a fifth too high. The moduli are Voigt's averages, an upper bound. Neighbours are counted within 1.32 times the cation's usual distance to its three nearest anions, and their means are over the cations. The mean bond length averages each kind of bond's median. The formation energy is from the elements' crystals and molecules, whose runs had their own cutoff and k-meshes, with no correction. The electrons' responses are plain r²SCAN's. The spectrum is of independent electrons on a finer mesh, with the empty bands raised by HSE06's shift. Tauc's line is fitted where α is 30,000 to 200,000 per cm, and no gap is given where it ends well below the cells' lowest transitions. The index is at 633 nm, from ε∞ in a finite field, with that spectrum's dispersion.", "check_against_measurements": {"summary": "Against measurements on dense films and bulk glasses of oxides and oxynitrides, this method's mean error, and its root-mean-square error in a change, were: density 1% low and 5% (45 cases); Young's modulus 18% low and 21% (29 cases); index 1% high and 3% (34 cases); dielectric constant κ 3% low and 37% (76 cases); Tauc gap 13% low and 23% (31 cases, and 1 with no value). Over amorphous materials of all sorts, they were 1% high and 2% for 50 bond lengths, and 1% high and 13% for 53 coordination numbers. No formation energy or thermal conductivity was compared.", "properties": {"density": {"bar": "met", "least_change_taken_as_resolved": "12%"}, "Young's modulus": {"bar": "missed, with an error in a change of 21% (23% among films), against a bar of 11% and 64% for predicting no change", "least_change_taken_as_resolved": "26%"}, "refractive index": {"bar": "missed, with an error in a change of 4.1% among films, against a bar of 3.5% and 19% for predicting no change", "least_change_taken_as_resolved": "7%"}, "dielectric constant κ": {"bar": "missed, with an error in a change of 37% (45% among films), against a bar of 15% and 90% for predicting no change", "least_change_taken_as_resolved": "57%"}, "Tauc gap": {"bar": "missed, with an error in a change of 23%, against a bar of 9% and 39% for predicting no change", "least_change_taken_as_resolved": "26%"}, "mean bond length": {"bar": "missed, with an error in a change of 2.7% among films, against a bar of 2% and 22% for predicting no change", "least_change_taken_as_resolved": "4%"}, "mean coordination number": {"bar": "missed, with an error in a change of 13% (15% among films), against a bar of 10% and 69% for predicting no change", "least_change_taken_as_resolved": "17%"}}}, "density_g_per_cm3": {"mean": 6.832, "standard_error": 0.051, "cells": 6}, "youngs_modulus_gpa": {"mean": 162.082, "standard_error": 5.456, "cells": 6}, "refractive_index": {"mean": 2.115, "standard_error": 0.001, "cells": 4}, "static_dielectric_constant": {"mean": 15.141, "standard_error": 0.312, "cells": 4}, "tauc_gap_ev": {"mean": 4.094, "standard_error": 0.083, "cells": 4}, "mean_coordination": {"mean": 5.326, "standard_error": 0.036, "cells": 6}, "mean_bond_length_angstrom": {"mean": 2.021, "standard_error": 0.004, "cells": 6}, "formation_energy_ev_per_atom": {"mean": -2.922, "standard_error": 0.008, "cells": 6}, "reuss_lower_bound_on_youngs_modulus_gpa": 143.629, "neighbours": {"Al": {"N": {"number": 1.357, "median_distance_angstrom": 1.883}, "O": {"number": 3.125, "median_distance_angstrom": 1.813}}, "Hf": {"N": {"number": 1.921, "median_distance_angstrom": 2.138}, "O": {"number": 4.123, "median_distance_angstrom": 2.126}}, "N": {"Al": {"number": 0.731, "median_distance_angstrom": 1.883}, "Hf": {"number": 2.106, "median_distance_angstrom": 2.138}, "Sc": {"number": 0.308, "median_distance_angstrom": 2.239}, "Si": {"number": 0.606, "median_distance_angstrom": 1.715}}, "O": {"Al": {"number": 0.653, "median_distance_angstrom": 1.813}, "Hf": {"number": 1.754, "median_distance_angstrom": 2.126}, "Sc": {"number": 0.481, "median_distance_angstrom": 2.117}, "Si": {"number": 0.287, "median_distance_angstrom": 1.653}}, "Sc": {"N": {"number": 1.143, "median_distance_angstrom": 2.239}, "O": {"number": 4.607, "median_distance_angstrom": 2.117}}, "Si": {"N": {"number": 1.8, "median_distance_angstrom": 1.715}, "O": {"number": 2.2, "median_distance_angstrom": 1.653}}}, "spectrum": {"note": "Near and below the gap it includes the defect states that so fast a quench leaves.", "photon_energy_ev": [3.1, 3.6, 4.1, 4.6, 5.1, 5.6, 6.1, 6.6, 7.1], "epsilon_2": [0.0, 0.0, 0.027, 0.254, 0.9, 1.774, 2.659, 3.456, 4.058]}, "notes_on_the_results": {"remarks": ["HSE06's highest filled and lowest empty levels at Γ, which may be a defect's, lie 4.08, 4.26, 3.83, 4.10 eV apart in the cells. It puts the six levels on each side of the gap 0.97 eV further apart, on average, than r²SCAN does.", "Tauc's line is fitted to the cells' mean r²SCAN spectrum of independent electrons, raised by that much, where α is 30,000 to 200,000 cm⁻¹. α first reaches 10,000 cm⁻¹ at 4.35 eV and 100,000 cm⁻¹ at 5.20 eV.", "The cells' own indices are 2.114, 2.117, 2.112, 2.118, and those cells' mean density is 6.879 g/cm³."]}, "run_times": ["melt and quench on the learned potential PET-MAD-S 1.6 (with VASP's single points, to correct its pressure), 6 runs (99 to 104 atoms): 7,263 to 8,139 s each on 4 vCPUs (AMD EPYC).", "r²SCAN+rVV10 relaxation in VASP, 6 runs (99 to 104 atoms): 390 to 2,271 s each on 16 vCPUs (AMD EPYC, Intel Xeon).", "r²SCAN response to a field in VASP, 4 runs (99 to 101 atoms): 1,252 to 2,472 s each on 16 vCPUs (AMD EPYC, Intel Xeon).", "r²SCAN+rVV10 force constants in VASP, 4 runs (99 to 101 atoms): 479 to 1,151 s each on 16 vCPUs (AMD EPYC).", "r²SCAN+rVV10 elastic constants in VASP, 6 runs (99 to 104 atoms): 941 to 1,396 s each on 16 vCPUs (AMD EPYC, Intel Xeon).", "HSE06 levels in VASP, 4 runs (99 to 101 atoms): 167 to 349 s each on 16 vCPUs (AMD EPYC).", "r²SCAN optical spectrum in VASP, 4 runs (99 to 101 atoms): 553 to 925 s each on 16 vCPUs (AMD EPYC, Intel Xeon)."]}